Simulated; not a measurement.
{"what": "Modifying a surface, as before an etch: added Br, on bare Ru(10-10)", "coverage": "1 Br atom in the cell, which is 1.1 per nm², or 1/8 for each (1×1) cell of the unreconstructed face", "series": "The coverage changes, through 1, 2, 4, 6, 8, 12 and 16 in the cell.", "method": "Plane-wave PAW DFT in our DFT code, with a smooth cutoff centred on 570 eV, a shifted 3×4 mesh, a dipole correction, and Gaussian smearing of 0.2 eV, extrapolated to zero. Slabs and gases were relaxed in r²SCAN+rVV10. RPBE and rev-vdW-DF2 are single points on the r²SCAN+rVV10 structures and lattice, and of those only rev-vdW-DF2 has dispersion. The cell keeps the untreated lattice, so a modified layer can be strained. Energies have no zero-point, thermal or spin–orbit terms, and none is a barrier. Each slab's energy had a search for lower electronic states, spin-polarised ones included. Each gas is the lowest of a few shapes, in each functional's own lowest spin, which needn't be the measured ground state.", "starting_surface": "Ru₆₄, over 91.7 Å². The slab was cut from the bulk crystal, with 8 atomic layers. The lowest 2 are held at the bulk's places.", "search": "Basin hopping with short anneals, on the learned potentials PET-MAD-XS and PET-MAD-S (1.6), which have no spin, tried 6,750 structures, with the added atoms on the surface, in its bonds and beneath it. The lowest structures with other added elements were also tried here, first on a learned potential. The surface's own atoms could move, but none was added or lost. A structure didn't count if a molecule had come off, if two like added atoms had bonded, if one lay among the held atoms, or if it stood over 6 Å above the starting top. DFT calculated 2 of them and relaxed 1, with PET-MAD-S choosing the optimiser's steps. The lowest in this cell needn't be the real surface's form, nor one that it can reach.", "known_errors": "This kind's check against measurements passed for structures, and missed for energies and levels. In r²SCAN+rVV10, 25 bond lengths of adatoms on metals, Si and Ge were off by a mean 1.3% (0.03 Å), and the commonest site was right in all 30 layers, though for I on Ni(100) the lowest structure was a rebuilt one, and not the measured overlayer. It overbound H, O, Cl and I on metals by a mean 12% of the bond to the free atom (0.41 eV in 14 cases, against a mark of 8%), and by 28% in the four with a halogen. On those 14, rev-vdW-DF2 erred by 12% and RPBE by 5%. They take the lowest calculated coverage, which can be below the measured one. In r²SCAN+rVV10, eight changes of a work function, ionisation energy or electron affinity were off by a mean 38% (0.51 eV, against a mark of 25%), and 11 of 12 measured signs were right. The largest error was 87% (2.6 eV), for O on diamond, where the search found a rebuilt layer that the real surface needn't have. Against nine measured enthalpies of reactions among main-group gases, the bare electronic energies were off by a mean 2% (0.16 eV) in r²SCAN+rVV10, 8% in RPBE, 5% in rev-vdW-DF2 and 2% in HSE06. Against four of tungsten's fluorides, which also lack spin–orbit coupling, r²SCAN+rVV10 overbound by a mean 7% (0.9 eV). Removal energies haven't been checked against measurements, and aren't etch rates. They can jump by several eV between coverages, with how well the hole heals. Of about 1,600 whose remaining atoms another calculation also reached, a fifth were over 10% lower with the rest in its lowest known form. RPBE's removal energies can be far below the others'. In one test each on Si, TiN and HfO₂, relaxing the slabs in RPBE at its own volume raised them by 1, 5 and 19% (up to 0.65 eV), which closed under a fifth of that difference. A second search, twice as hard and from another seed, ended over 0.05 eV a cell above or below the first in 3 of 78 plain overlayers, and in 33 of 76 rebuilt layers. Those 33 differed by a median 3% of the mean reaction energy (0.04 eV), and four by over 10%. On the same structures and one k-point, VASP differed from our DFT code by a mean 0.7% in both 173 reaction energies (0.01 eV) and 100 removal energies (0.03 eV).", "doubts": ["Some of these results are doubtful; see the notes after them."], "lowest_structure_in_r²SCAN+rVV10": "The added atoms lie on the surface, and break none of its back bonds.", "reaction_energies_eV (negative is downhill)": [{"reaction": "1/2 Br₂(g) → Br(surface)", "mean_from_the_starting_surface": {"r²SCAN+rVV10": -2.69, "RPBE": -2.06, "rev-vdW-DF2": -2.5}, "methods_on_its_sign": "they agree"}, {"reaction": "Br(g) → Br(surface)", "mean_from_the_starting_surface": {"r²SCAN+rVV10": -3.86, "RPBE": -3.18, "rev-vdW-DF2": -3.74}, "methods_on_its_sign": "they agree"}, {"reaction": "HBr(g) → Br(surface) + 1/2 H₂(g)", "mean_from_the_starting_surface": {"r²SCAN+rVV10": -2.17, "RPBE": -1.59, "rev-vdW-DF2": -2.06}, "methods_on_its_sign": "they agree"}], "taking_off_an_atom": {"about": "The energy to take one atom of the surface into the gas, alone or with ligands from within 5 Å. PET-MAD-S ranked up to 12 unlike atoms that have enough within that reach, mostly with only their own and the nearest others, and DFT relaxed what the easiest of those left behind. That had no further search, so each value is an upper bound on its reaction's energy in this cell. A lone atom was taken from a modified site. Bonds and moves are net changes, since a like atom can drop into the hole. Only these products were tried.", "from_this_surface": [{"leaves_as": "Ru(g)", "its_unpaired_electrons_in_r²SCAN+rVV10": 4, "energy_eV": {"r²SCAN+rVV10": 7.97, "RPBE": 7.12, "rev-vdW-DF2": 8.35}, "methods_on_the_sign": "they agree", "bonds_cut": {"Ru–Ru": 8, "Ru–Br": 1}, "net_bonds_gained_by_the_rest": {"Ru–Br": 1}, "atoms_tried": 1, "largest_move_of_the_rest_Å": 1.13, "doubts": ["Some of these results are doubtful; see the notes after them."], "with_the_rest_in_its_lowest_known_form": {"about": "Another calculation reached a lower structure of the remaining atoms, by taking RuBr₃ off the surface with added Br (4 in the cell). Getting there from this one may take several hops, which weren't calculated, or only another order of the spins.", "energy_eV": {"r²SCAN+rVV10": 7.86, "RPBE": 6.92, "rev-vdW-DF2": 8.23}, "doubts": ["Some of these results are doubtful; see the notes after them."], "notes_on_the_results": {"doubts": ["It's magnetic in r²SCAN+rVV10 (13.1 μB over all atoms) but hardly or not at all in RPBE, so that may be r²SCAN's known excess of magnetism.", "In r²SCAN+rVV10 the program warned of: unconfirmed state.", "In RPBE the program warned of: unconfirmed state.", "In rev-vdW-DF2 the program warned of: unconfirmed state."]}}, "notes_on_the_results": {"doubts": ["It's magnetic in r²SCAN+rVV10 (13.5 μB over all atoms) but hardly or not at all in RPBE, so that may be r²SCAN's known excess of magnetism.", "In r²SCAN+rVV10 the program warned of: unconfirmed state.", "In RPBE the program warned of: unconfirmed state.", "In rev-vdW-DF2 the program warned of: unconfirmed state."]}}], "from_the_starting_surface": [{"leaves_as": "Ru(g)", "its_unpaired_electrons_in_r²SCAN+rVV10": 4, "energy_eV": {"r²SCAN+rVV10": 7.91, "RPBE": 6.92, "rev-vdW-DF2": 8.22}, "methods_on_the_sign": "they agree", "bonds_cut": {"Ru–Ru": 8}, "atoms_tried": 3, "largest_move_of_the_rest_Å": 0.07, "doubts": ["Some of these results are doubtful; see the notes after them."], "notes_on_the_results": {"doubts": ["It's magnetic in r²SCAN+rVV10 (13.0 μB over all atoms) but hardly or not at all in RPBE, so that may be r²SCAN's known excess of magnetism.", "In r²SCAN+rVV10 the program warned of: unconfirmed state.", "In RPBE the program warned of: unconfirmed state.", "In rev-vdW-DF2 the program warned of: unconfirmed state."]}}]}, "the_modified_layer": {"about": "All in r²SCAN+rVV10, as means over each group. For the surface's own atoms, two numbers are the values before and after the modification. Bonds are judged by distance. A back bond joins two of the starting surface's atoms, other than H and terminal groups, and counts as broken once it's 25% longer or another atom has gone into it. ICOHP (more negative for a stronger covalent bond, and not a bond energy) and the bond order ICOBI come from our DFT code's own, still provisional projection, and compare only between bonds of the same elements. Bader's charges are left out where their basins are in doubt. Löwdin's depend on the projection, and show only trends.", "added_atoms": [{"atoms": "1 Br, bonded to 2 Ru", "height_over_those_Å": 2.14, "Bader_charge_e": -0.39, "Löwdin_charge_e": -0.22, "Br–Ru": {"length_Å": 2.528, "ICOHP_eV": -2.29, "ICOBI": 0.38}}], "lowest_and_highest_added_atom_over_the_starting_top_Å": [2.19, 2.19], "mean_distance_to_the_nearest_like_added_atom_Å": {"Br": 8.5}, "the_surface's_atoms": [{"atoms": "2 Ru, bonded to 1 Br of the added atoms", "rise_Å": 0.05, "Bader_charge_e": [-0.04, 0.09], "change_of_Löwdin_charge_e": 0.07, "size_of_the_Hirshfeld_moment_μB": [0.75, 0.55], "back_bonds_an_atom": {"before": 8.0, "kept": 8.0}, "kept_back_bonds": {"to": "Ru", "length_Å": [2.627, 2.646], "ICOHP_eV": [-1.64, -1.56], "ICOBI": [0.386, 0.359]}}], "broken_back_bonds_in_the_cell": 0, "the_cell's_net_and_summed_absolute_moments_μB": {"before": [-0.0, 13.8], "after": [0.0, 13.1], "note": "6.8 of that last sum lies on the held atoms at the slab's back, and not in the modified layer."}}, "levels_eV": {"work_function_before_and_after": {"r²SCAN+rVV10": [4.86, 4.98], "RPBE": [4.57, 4.7], "rev-vdW-DF2": [5.01, 5.09]}, "its_change": {"r²SCAN+rVV10": 0.12, "RPBE": 0.13, "rev-vdW-DF2": 0.08}}, "other_structures": {"others_that_r²SCAN+rVV10_relaxed_to_within_0.01_to_0.2_eV_a_cell": 0}, "structure": {"about": "Relaxed in r²SCAN+rVV10, in Cartesian Å, and without its 32 deepest atoms.", "cell": [[10.788, 0.0, 0.0], [0.0, 8.504, 0.0], [0.0, 0.0, 27.0]], "added": ["Br 1.35 7.42 11.83"], "others": ["Ru 2.69 7.44 9.68", "Ru 0.01 7.44 9.68", "Ru 8.07 7.44 9.65", "Ru 5.42 7.44 9.65", "Ru 8.10 3.19 9.63", "Ru 5.39 3.19 9.63", "Ru 10.78 3.19 9.62", "Ru 2.70 3.19 9.62", "Ru 6.74 1.07 8.96", "Ru 6.74 5.31 8.96", "Ru 9.44 1.05 8.96", "Ru 4.04 1.05 8.96", "Ru 9.44 5.33 8.96", "Ru 4.04 5.33 8.96", "Ru 1.35 1.08 8.95", "Ru 1.35 5.30 8.94", "Ru 1.35 7.44 7.44", "Ru 6.74 7.44 7.43", "Ru 9.44 3.19 7.42", "Ru 4.05 3.19 7.42", "Ru 6.74 3.19 7.42", "Ru 9.43 7.44 7.41", "Ru 4.06 7.44 7.41", "Ru 1.35 3.19 7.41", "Ru 0.00 1.05 6.66", "Ru 2.70 1.05 6.66", "Ru 10.79 5.32 6.65", "Ru 2.70 5.32 6.65", "Ru 8.09 5.32 6.65", "Ru 5.39 5.32 6.65", "Ru 5.39 1.06 6.65", "Ru 8.09 1.06 6.65"]}, "notes_on_the_results": {"doubts": ["It's magnetic in r²SCAN+rVV10 (13.1 μB over all atoms) but hardly or not at all in RPBE, so that may be r²SCAN's known excess of magnetism.", "Of the starting surface: It's magnetic in r²SCAN+rVV10 (13.8 μB over all atoms) but hardly or not at all in RPBE, so that may be r²SCAN's known excess of magnetism."]}, "run_times": ["r²SCAN+rVV10 relaxation of the starting surface in our DFT code, with other functionals' single points (64 atoms): 5,924 s on 16 vCPUs (AMD EPYC).", "r²SCAN+rVV10 relaxations of a gas in our DFT code, with other functionals' single points, 5 runs (1 to 2 atoms): 29 to 625 s each on 8 vCPUs (AMD EPYC).", "relaxations with the treatment undone, on the learned potential PET-MAD-S (1.6): 27 s on 32 vCPUs (AMD EPYC 9755).", "r²SCAN+rVV10 relaxations of the surfaces that products leave behind, in our DFT code, with other functionals' single points, 2 runs (63 to 64 atoms): 2,002 to 5,835 s each on 32 vCPUs (AMD EPYC, Intel Xeon).", "basin hopping on the learned potentials PET-MAD-XS and PET-MAD-S (1.6), 2 runs (65 atoms): 393 to 454 s each on 16 vCPUs (AMD EPYC, Intel Xeon).", "r²SCAN+rVV10 relaxations of a coverage's candidates in our DFT code, with other functionals' single points (65 atoms): 3,639 s on 32 vCPUs (Intel Xeon).", "relaxations with a learned potential, and not DFT, 2 runs (65 atoms): 1 s each on one shared H100."]}